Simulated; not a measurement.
{"formula": "CsI", "space_group": "Pm-3m", "property": "the elastic constants, and the bulk, shear and Young's moduli", "method": {"name": "small strains, starting from the crystal as relaxed in AM05", "program": "VASP 6.6.1", "run_in": "AM05", "as_run": ["VASP strained the relaxed crystal, in AM05."], "in_general": "The cell is strained slightly along each independent direction, its atoms are relaxed, and the elastic constants are read from the stresses, in the ground state's own method and magnetic order. The moduli are Hill's means for a dense polycrystal at 0 K. They say how a perfect crystal gives at first, and nothing of when it yields or breaks. Our DFT code, VASP or ABINIT gives the forces and stresses, and our own scripts fit the constants to them. Outside our DFT code they also relax the atoms, and they correct VASP's stress for its cutoff."}, "notes": ["VASP strained the relaxed crystal, in AM05."], "values": {"bulk_modulus_in_GPa": 10, "shear_modulus_in_GPa": 6, "Young's_modulus_in_GPa": 14}, "structure": {"cell": {"a": 4.618}, "sites": [["Cs", "1a", 0, 0, 0], ["I", "1b", 0.5, 0.5, 0.5]], "relaxed_in": "AM05", "starting_structure": "a measured one from the Crystallography Open Database"}, "notes_on_the_results": {"notes": ["Elastic constants in GPa (atoms relaxed under strains of about 1%): C₁₁ = 21.1, C₁₂ = 3.7, C₄₄ = 4.2.", "A polycrystal, by Hill's mean: bulk modulus 9.5 GPa, shear modulus 5.6 GPa, Young's modulus 14.1 GPa, Poisson's ratio 0.25."]}, "run_times": {"this_calculation": ["The learned potential PET-OMat, finite-difference Hessian to precondition DFT's relaxation, 2 runs (2 atoms): 1 s each on 4 vCPUs (AMD EPYC).", "VASP, AM05 relaxation in a fixed cell for the elastic constants, 2 runs (2 atoms, 256 k-points, 1 step): 18 to 21 s each on 16 vCPUs (AMD EPYC).", "Together these used 11 vCPU-minutes."]}}